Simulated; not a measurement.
{"formula": "TaAu4", "space_group": "I4/mmm", "property": "orbital make-up of the electronic states", "method": {"name": "r²SCAN, with Löwdin's projections of the states", "program": "our DFT code", "known_error": "In our tests on 61 crystals, our DFT code and VASP agreed within 0.05 eV on a centre and 1 point on a share nine times in ten, but another choice of orbitals often changes a share by 10 to 60% of itself, and typically moves a centre by 0.1 eV, or by 0.3 for an early metal's d and 0.7 for a metal's p."}, "notes": ["Our DFT code projects the states on free atoms' orbitals, made orthogonal by Löwdin's method, and our own script averages over energy, so counts and shares are approximate.", "A shell's centre is the mean energy of the middle 80% of its filled states, over all its element's atoms, and its marks are the means around their 10% and 90% points. Its count includes its share of the bonds, so a formally empty shell has one too.", "Energies are from the Fermi level, and states are counted down to −12 eV, or −17 for Ta 5d. A shell may have gaps between its marks, so its centre is a mean and needn't be a level. Weight in a distant band can pull a mark far out, and the centre too.", "Densities of states are of both spins, and are converged to about 5%, except beside narrow peaks and in dips. Those at the Fermi level are averaged over about 0.1 eV, so beside a steep edge they take in its tail.", "The rest of the states lies in shells that aren't named, such as most elements' outer s, or in no orbital, as between the atoms. Most metals' empty p shells aren't projected on, so their neighbours' counts and shares take in part of that weight.", "These states are calculated without spin–orbit coupling, which would split Au 5d and Ta 5d."], "values": {"filled_shells": {"Ta 5d": {"electrons_per_atom": 4.1, "centre_eV": -2.67, "lower_mark_eV": -6.5, "upper_mark_eV": -0.4}, "Au 5d": {"electrons_per_atom": 9.7, "centre_eV": -4.66, "lower_mark_eV": -6.6, "upper_mark_eV": -2.5}}, "states_at_the_fermi_level_per_eV_per_atom": 0.4, "mean_states_per_eV_per_atom_in_ranges_from_the_fermi_level": {"−1.5 to 0 eV": 0.5, "−0.3 to 0 eV": 0.42, "0 to 0.3 eV": 0.41, "0 to 1.5 eV": 0.4}, "shares_at_the_fermi_level_percent": {"Ta 5d": 45, "Au 5d": 22, "the rest": 33}, "states_at_the_fermi_level_per_eV_per_atom_of_its_element": {"Ta 5d": 0.91, "Au 5d": 0.11}}, "structure": {"cell": {"a": 2.927, "c": 20.383}, "sites": [["Ta", "2a", 0, 0, 0], ["Au", "4e", 0, 0, 0.1993], ["Au", "4e", 0, 0, 0.4035]], "relaxed_in": "r²SCAN", "starting_structure": "a calculated one from the Alexandria database"}, "ground_state": {"method": "r²SCAN", "program": "our DFT code", "energy_above_hull_meV_per_atom": 0, "magnetic_order": "none"}, "notes_on_the_results": {"notes": ["Within 1.5 eV of the Fermi level the density of states, per eV and atom and averaged over about 0.1 eV, is highest (0.55) at −1.25 eV. Within 1.5 eV of the Fermi level it is lowest (0.30) at the upper end of that range."]}, "run_times": {"this_property": ["Our DFT code, r²SCAN single point with density of states (5 atoms, 12×12×12 k-mesh, 23×23×23 k-mesh for the density of states): 20 s on 16 vCPUs (AMD EPYC)."]}}